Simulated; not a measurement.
{"formula": "SrLaCuSe3", "space_group": "Cmcm", "property": "orbital make-up of the electronic states", "method": {"name": "r²SCAN+rVV10, with Löwdin's projections of the states", "program": "our DFT code", "known_error": "In our tests on 61 crystals, our DFT code and VASP agreed within 0.05 eV on a centre and 1 point on a share nine times in ten, but another choice of orbitals often changes a share by 10 to 60% of itself, and typically moves a centre by 0.1 eV, or by 0.3 for an early metal's d and 0.7 for a metal's p."}, "notes": ["Our DFT code projects the states on free atoms' orbitals, made orthogonal by Löwdin's method, and our own script averages over energy, so counts and shares are approximate.", "A shell's centre is the mean energy of the middle 80% of its filled states, over all its element's atoms, and its marks are the means around their 10% and 90% points. Its count includes its share of the bonds, so a formally empty shell has one too.", "Energies are from the valence-band top, and states are counted down to −12 eV, or −17 for La 5d and Se 4p. A shell may have gaps between its marks, so its centre is a mean and needn't be a level. Weight in a distant band can pull a mark far out, and the centre too.", "The shares of the highest filled and the lowest empty state are means over any states that are degenerate with them. Those within 0.3 eV can differ, since a flatter band nearby can outweigh that state.", "The rest of the states lies in shells that aren't named, such as most elements' outer s, or in no orbital, as between the atoms. Most metals' empty p shells aren't projected on, so their neighbours' counts and shares take in part of that weight.", "The empty d shell of Sr is projected on for the shares, and not for the counts.", "The d shells of Sr and La are wide enough to take in part of the neighbours' states, so their weight in the filled states can be too high.", "The f shell of La is empty in the free atom, so its count is mixed in from other states, and its weight in the filled states depends much on the projection.", "These states are calculated without spin–orbit coupling, which would split Se 4p.", "The remaining notes are on the crystal's structure and ground state.", "r²SCAN+rVV10 puts Cu's and Ag's filled d levels too high, so such a compound's gap is typically 0.6 to 1.1 eV too narrow, and can close."], "caution": "The crystal's structure or ground state is in some doubt; see the notes after the results.", "values": {"filled_shells": {"La 5d": {"electrons_per_atom": 1.9, "centre_eV": null, "lower_mark_eV": null, "upper_mark_eV": -0.8}, "La 4f": {"electrons_per_atom": 0.2, "centre_eV": -1.35, "lower_mark_eV": -3.3, "upper_mark_eV": -0.3}, "Cu 3d": {"electrons_per_atom": 9.8, "centre_eV": -1.64, "lower_mark_eV": -3.0, "upper_mark_eV": -0.5}, "Se 4p": {"electrons_per_atom": 4.9, "centre_eV": -2.38, "lower_mark_eV": -3.9, "upper_mark_eV": -0.6}}, "shares_within_0.3_eV_of_the_valence_band_top_percent": {"Se 4p": 50, "Cu 3d": 39, "La 4f": 3, "La 5d": 3, "Sr 4d": 2, "the rest": 2}, "shares_within_0.3_eV_of_the_conduction_band_bottom_percent": {"La 5d": 59, "Sr 4d": 23, "Se 4p": 7, "Cu 3d": 4, "La 4f": 2, "the rest": 5}, "shares_of_the_highest_filled_state_percent": {"Se 4p": 57, "Cu 3d": 37, "La 4f": 5, "Sr 4d": 1, "the rest": 1}, "shares_of_the_lowest_empty_state_percent": {"La 5d": 58, "Sr 4d": 25, "Se 4p": 7, "Cu 3d": 6, "the rest": 4}}, "structure": {"cell": {"a": 4.183, "b": 13.425, "c": 11.145}, "sites": [["Sr", "4c", 0, 0.2503, 0.25], ["La", "4a", 0, 0, 0], ["Cu", "4c", 0, 0.5297, 0.25], ["Se", "4c", 0, 0.9225, 0.25], ["Se", "8f", 0, 0.3558, 0.5788]], "relaxed_in": "r²SCAN+rVV10", "starting_structure": "a calculated one from the Open Quantum Materials Database"}, "ground_state": {"method": "r²SCAN+rVV10", "program": "our DFT code", "energy_above_hull_meV_per_atom": 21, "magnetic_order": "none"}, "notes_on_the_results": {"notes": ["Part of La 5d lies far down, among the s bands, which pull its lower mark down to −11.2 eV, and can pull its centre too, which comes out at −3.30 eV, so neither is given as a value.", "The remaining notes are on the crystal's structure and ground state.", "The crystal lies 21 meV per atom above another structure of this formula, one built by analogy with a form of SrLaCuS₃, in space group Pnma."]}, "run_times": {"this_property": ["Our DFT code, r²SCAN+rVV10 single point with density of states, 2 runs (12 atoms, 147 k-points, 980-point k-mesh for the density of states): 45 to 47 s each on 16 vCPUs (AMD EPYC).", "Of these, the runs added for the analysis of the shells (methods run: r²SCAN+rVV10) used 12 vCPU-minutes.", "Of these, the runs added for the analysis of the band edges (methods run: r²SCAN+rVV10) used 13 vCPU-minutes.", "A calculation may also rest on runs that weren't added for it."]}}